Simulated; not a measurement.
{"formula": "Ba2CuZnO4", "space_group": "P4/mmm", "property": "effective masses", "method": {"name": "r²SCAN without spin–orbit coupling or phonons, as the bare bands' conductivity masses, averaged over each edge's carriers at 300 K", "program": "The DFT code and BoltzTraP2 26.3.1", "known_error": "We have no test on magnets, whose masses depend strongly on the functional."}, "notes": ["A carrier's mass is the harmonic mean over directions.", "The distance to the next band is the least at one k-point, among the states within 0.1 eV of the edge.", "The moments are held in their order, which a real crystal may have lost at 300 K. Another order, even of nearly the same energy, can halve or double a heavy mass.", "Values are capped at 50 mₑ. A heavier mass is only rough, and the interpolation's noise can make it far too light.", "The remaining notes are on the crystal's structure and ground state.", "r²SCAN can choose the wrong magnetic order, or give one to a crystal that really has none."], "caution": "Some of these results are doubtful; see the notes after them.", "values": {"electron_mass_mₑ": 0.94, "electron_masses_by_direction_mₑ": {"in the ab plane": 0.63, "along c": "over 50"}, "electron_density_of_states_mass_mₑ": 2.0, "effective_density_of_conduction_states_at_300_K_per_cm3": 7.2e+19, "distance_to_the_next_conduction_band_of_its_spin_eV": 0.89, "hole_mass_mₑ": 0.5, "hole_masses_by_direction_mₑ": {"in the ab plane": 0.34, "along c": "over 50"}, "hole_density_of_states_mass_mₑ": 2.2, "effective_density_of_valence_states_at_300_K_per_cm3": 8e+19, "distance_to_the_next_valence_band_of_its_spin_eV": 1.18}, "structure": {"cell": {"a": 3.884, "c": 9.271}, "sites": [["Ba", "2g", 0, 0, 0.2036], ["Cu", "1c", 0.5, 0.5, 0], ["Zn", "1d", 0.5, 0.5, 0.5], ["O", "2f", 0, 0.5, 0], ["O", "2h", 0.5, 0.5, 0.3117]], "relaxed_in": "r²SCAN", "starting_structure": "a calculated one from the Alexandria database"}, "ground_state": {"method": "r²SCAN", "program": "dft", "energy_above_hull_meV_per_atom": 81, "magnetic_order": "antiferromagnetic"}, "notes_on_the_results": {"notes": ["Electrons: 0.63 mₑ in the ab plane and 5200 along c, with a harmonic mean of 0.94. Their density-of-states mass, with all bands and valleys, is 2.02 mₑ. At the edge's own wavevector, the next band of its spin lies 0.96 eV higher. Among the states within 0.1 eV of the edge, that vertical distance falls to about 0.89 eV.", "Holes: 0.34 mₑ in the ab plane and 11000 along c, with a harmonic mean of 0.50. Their density-of-states mass, with all bands and valleys, is 2.16 mₑ. At the edge's own wavevector, the next band of its spin lies 1.36 eV lower. Among the states within 0.1 eV of the edge, that vertical distance falls to about 1.18 eV.", "The gap of these bands, 0.38 eV, is well under HSE06's, 2.22, but HSE06 can overstate the gaps of such compounds, so either may be the nearer.", "The magnetic cell is twice as large as the crystal's primitive cell. That folds the bands, so the next band can be the same one, brought from another wavevector.", "The remaining notes are on the crystal's structure and ground state.", "Without a U, the gap in r²SCAN of a compound with moments on an open d shell can be several times too narrow."]}, "run_times": {"this_property": ["r²SCAN single point with band energies, 6 runs (16 atoms, 147 k-points, spin-polarised): from 13 s (bands at 30 k-points) to 41 s (bands at 320 k-points) on 16 vCPUs (AMD EPYC), summing to 2.8 min.", "r²SCAN single point with band energies (16 atoms, 147 k-points, bands at 1 k-point, spin-polarised): 18 s on 4 vCPUs (AMD EPYC).", "BoltzTraP2, band interpolation and Boltzmann transport (16 atoms, 4 bands, 575 irreducible k-points): 18 s on 4 vCPUs (AMD EPYC).", "Together these used 46 vCPU-minutes."]}}